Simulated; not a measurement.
{"formula": "MgInAlSe4", "space_group": "I-4", "property": "band gap under pressure", "method": {"name": "r²SCAN+rVV10, from cells of slightly less and more volume with the shape and atoms relaxed, at 0 K", "program": "dft", "known_error": "In our tests of r²SCAN on nine mostly stiff crystals without moments, the gap's dE/d ln V was on average 1.0 eV from the measured one and its dE/dP 7 meV per GPa, though a soft crystal's error per GPa can be many times that."}, "notes": ["The remaining notes are on the crystal's structure and ground state.", "The gap in r²SCAN+rVV10 is typically 20 to 30% too narrow, by our tests."], "structure": {"cell": {"a": 5.88, "c": 10.892}, "sites": [["Mg", "2a", 0, 0, 0], ["In", "2b", 0, 0, 0.5], ["Al", "2c", 0, 0.5, 0.25], ["Se", "8g", 0.2483, 0.2485, 0.1409]], "relaxed_in": "r²SCAN+rVV10", "starting_structure": "a calculated one from the Alexandria database"}, "values": {"gap_slope_with_pressure_meV_per_GPa": 96.8, "gap_slope_with_log_volume_eV": -3.46, "least_direct_gap_slope_with_log_volume_eV": -2.21, "hydrostatic_bulk_modulus_GPa": 35.7}, "ground_state": {"method": "r²SCAN+rVV10", "program": "dft", "energy_above_hull_meV_per_atom": 4, "band_gap_eV": 2.41, "magnetic_order": "none"}, "notes_on_the_results": {"notes": ["With 2% less and more volume (steps of 0.02 in ln V), and the shape and atoms relaxed, the pressure changes by +0.75 and −0.68 GPa, which is a bulk modulus of 35.7 GPa. Each 1% of volume changes a by 0.40% and c by 0.19%.", "The r²SCAN+rVV10 gap changes by +67 meV when squeezed and by −71 meV when stretched, so dE/d ln V is −3.46 eV and dE/dP is 96.8 meV per GPa.", "The least direct gap changes by +42 meV when squeezed and by −46 meV when stretched, so its dE/d ln V is −2.21 eV and its dE/dP is 61.9 meV per GPa."]}, "run_times": {"this_property": ["r²SCAN+rVV10 relaxation in a fixed cell, 5 runs (7 atoms, 200 k-points): from 9 s (1 step) to 16 s (4 steps) on 16 vCPUs (AMD EPYC), summing to 61 s.", "r²SCAN+rVV10 single point with band energies, 3 runs (7 atoms, 4×4×4 k-mesh, bands at 45 k-points): 15 to 17 s each on 4 vCPUs (AMD EPYC), summing to 47 s.", "Together these used 19 vCPU-minutes."]}}